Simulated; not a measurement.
{"formula": "Ca2VWO6", "space_group": "P2_1/c", "property": "dielectric response", "method": {"name": "r²SCAN+U (U = 1 eV on V and 3 eV on W) finite displacements for the vibrations and the Born charges, by forces and Berry phases, and HSE06 perturbation theory for the electronic permittivity, at 0 K, in its magnetic order", "program": "dft", "known_error": "In our tests of this method on magnetic insulators in which HSE06 gave a value, most of them with a U, the electronic permittivity was typically 5% from the measured one (12 crystals, whose mean errors reached 10%), and the static one typically 7% (15, many measured at room temperature, whose mean errors reached 21%)."}, "notes": ["Perturbation theory here doesn't take r²SCAN with spin, so the electronic permittivity is HSE06's, on the same structure.", "The indices and the reflectance, at normal incidence, hold well below the gap and above the vibrations, and the polarisability is by Clausius and Mossotti's relation. A single permittivity is a mean over directions, and the single index and the reflectance follow from the mean electronic permittivity. The principal indices are listed lowest first, and the birefringence is their spread.", "Tensors have x along a and y in the plane of a and b, and a Born tensor is that of the atom at its site's listed position, with a row for each direction of the field. An element's sites are numbered in the structure's order.", "The listed frequencies are harmonic, at Γ and transverse, with each degenerate set given once. Stability away from Γ wasn't calculated.", "The values leave out spin–orbit coupling.", "The remaining notes are on the crystal's structure and ground state.", "In our tests on oxides, the gap in r²SCAN with a U missed measured ones by 0.5 eV on average, and was about as often too wide as too narrow.", "r²SCAN+U can choose the wrong magnetic order, or give one to a crystal that really has none."], "caution": "Some of these results are doubtful; see the notes after them.", "values": {"static_permittivity": 20.0, "electronic_permittivity": 6.98, "ionic_permittivity": 13.0, "refractive_index": 2.64, "principal_refractive_indices": [2.602, 2.644, 2.681], "birefringence": 0.078, "reflectance_below_the_gap": 0.203, "electronic_polarisability_Å3_per_formula_unit": 18.5, "static_permittivity_tensor": [[19.7, 0, 0.2], [0, 19.0, 0], [0.2, 0, 21.4]], "electronic_permittivity_tensor": [[6.78, 0, 0.05], [0, 6.99, 0], [0.05, 0, 7.18]], "born_charges_e": [{"site": "Ca", "mean": 2.53, "tensor": [[2.57, 0.12, 0.12], [0.2, 2.53, -0.03], [-0.07, 0.17, 2.49]]}, {"site": "V", "mean": 1.04, "tensor": [[1.02, -0.61, 0.85], [0.57, 0.93, 0.05], [-0.72, -0.26, 1.17]]}, {"site": "W", "mean": 8.66, "tensor": [[8.73, 1.05, 1.51], [-1.02, 8.73, -0.05], [-1.22, -0.52, 8.53]]}, {"site": "O1", "mean": -2.44, "tensor": [[-3.41, 0.65, -0.78], [1.56, -2.28, 0.61], [-0.12, 0.07, -1.64]]}, {"site": "O2", "mean": -2.47, "tensor": [[-2.23, -1.57, -0.76], [-0.86, -3.53, -0.89], [-0.07, -0.31, -1.65]]}, {"site": "O3", "mean": -2.47, "tensor": [[-1.81, 0.01, 0.24], [0.13, -1.54, 0.19], [1.23, 0.53, -4.05]]}], "infrared_active_frequencies_cm-1": [94, 108, 145, 147, 164, 178, 179, 200, 216, 252, 272, 275, 287, 287, 299, 299, 308, 321, 327, 328, 344, 348, 352, 365, 409, 431, 472, 583, 589, 605, 607, 609, 611], "permittivity_that_each_adds": [0.0, 0.1, 0.16, 0.01, 1.11, 0.02, 0.86, 0.83, 0.86, 0.03, 0.56, 0.24, 0.12, 0.82, 0.18, 0.43, 0.03, 0.05, 0.29, 0.83, 1.0, 0.47, 0.46, 1.37, 0.34, 0.02, 0.02, 0.04, 0.65, 0.03, 0.52, 0.0, 0.59], "other_optical_frequencies_cm-1": [148, 167, 170, 183, 197, 205, 211, 243, 248, 256, 302, 320, 388, 402, 449, 457, 458, 477, 626, 627, 642, 681, 736, 741], "highest_polar_longitudinal_frequency_cm-1": 715}, "structure": {"cell": {"a": 5.411, "b": 5.575, "c": 9.422, "beta": 124.83}, "sites": [["Ca", "4e", 0.2368, 0.0518, 0.7482], ["V", "2a", 0, 0, 0], ["W", "2d", 0.5, 0, 0.5], ["O", "4e", 0.1685, 0.1943, 0.4571], ["O", "4e", 0.2606, 0.7151, 0.4518], ["O", "4e", 0.3469, 0.0274, 0.259]], "relaxed_in": "r²SCAN+U (U = 1 eV on V and 3 eV on W)", "starting_structure": "a calculated one from the Materials Project"}, "ground_state": {"method": "r²SCAN+U", "program": "dft", "energy_above_hull_meV_per_atom": 2, "magnetic_order": "antiferromagnetic"}, "notes_on_the_results": {"notes": ["Of the 13.0 that the ions add to the mean permittivity, 1.37 comes from the vibration at 365 cm⁻¹ (kinetic energy 81% O) and 1.11 from that at 164 cm⁻¹ (58% Ca, 24% O and 18% V). The lowest vibration that adds 0.1 or more is at 108 cm⁻¹ (70% W, 14% O and 12% Ca), and adds 0.10. The polar vibrations' mean frequency, weighted by what each adds and taken over inverse squares, is 256 cm⁻¹.", "The lowest optical vibration's kinetic energy is 62% W, 17% Ca and 17% O, and the highest one's 100% O.", "Where the gap without exact exchange is narrow or closed, as it is here, HSE06's electronic permittivity can be far off.", "The structure's symmetry forbids piezoelectricity.", "For comparison, the crystal was relaxed again and calculated wholly in PBEsol, with a U of 2.4 eV on V and 6.2 eV on W. Its volume there is 1.1% smaller. Its gap on the k-mesh is then 0.61 eV. That gives a mean electronic permittivity of 9.88 and a static one of 23.6, with the lowest vibration at 91 cm⁻¹. That relaxation, and any run in PBEsol with phonons or Berry phases, count in this record's times, but not in its values.", "The remaining notes are on the crystal's structure and ground state.", "The lowest calculated mixture of competing phases rests on the fitted energy of W, with which that metal's compounds are usually off by 0.1 eV for each of its atoms, and seldom by over 0.3. Alloys and other metal-rich compounds of W are left out in r²SCAN+U, and one of them might lower the mixture."]}, "run_times": {"this_property": ["r²SCAN+U finite-difference Γ-point phonons with their ground state (20 atoms, 96 k-points, spin-polarised): 16 min on 16 vCPUs (Intel Xeon).", "r²SCAN+U single point with Berry-phase polarisation, 31 runs (20 atoms, 245 k-points, spin-polarised): 54 s to 2.5 min each on 16 vCPUs (Intel Xeon), summing to 55 min.", "HSE06 single point (20 atoms, 36 k-points, spin-polarised): 1.8 min on 16 vCPUs (Intel Xeon).", "HSE06 DFPT permittivity and Born charges with their ground state (20 atoms, 36 k-points, further k-points of its own for the field's response, spin-polarised): 46 min on 32 vCPUs (Intel Xeon).", "PBEsol+U single point (20 atoms, 36 k-points, spin-polarised): 22 s on 4 vCPUs (Intel Xeon).", "PBEsol+U single point, 2 runs (20 atoms, spin-polarised): 36 s (180 k-points) and 65 s (192 k-points) on 16 vCPUs (Intel Xeon).", "PBEsol+U relaxation (20 atoms, 90 k-points, spin-polarised, 5 steps): 40 s on 16 vCPUs (Intel Xeon).", "PBEsol+U single point with band energies, 2 runs (20 atoms, 180 k-points, spin-polarised): 37 s (bands at 29 k-points) and 54 s (bands at 296 k-points) on 16 vCPUs (Intel Xeon).", "PBEsol+U DFPT Γ-point phonons, permittivity and Born charges with their ground state (20 atoms, 180 k-points, further k-points of its own for the field's response, spin-polarised): 22 min on 16 vCPUs (Intel Xeon).", "Together these used 51 vCPU-hours."]}}